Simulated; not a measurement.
{"formula": "CaMgNiH4", "space_group": "P2_13", "property": "relaxed structure and formation energy", "method": {"name": "r²SCAN", "program": "dft", "known_error": "On compounds other than oxides and halides in our tests, it missed measured formation enthalpies by 0.06 eV per atom and volumes by 1.6% on average. Its competing phases and elements may have used any of our builds. Put on one zero, their energies agreed within 0.13 meV per atom in nine of ten, but about one magnetic run in fifty ended in another state."}, "notes": ["A learned potential took the relaxation's first steps, and DFT finished it. No distortion of lower symmetry was looked for, except any that an order of spins or orbitals brings, so the crystal may be unstable against one.", "The hull is built from a list of measured and predicted phases of these elements, in the same method. Most of those were relaxed by a learned potential and then loosely by DFT, which in a few left the potential's cell as it was.", "In our tests the cohesive energies of 22 transition metals missed by 0.4 eV per atom on average, and a compound carries its elements' errors in proportion.", "The formation energy leaves out zero-point energy, which matters with so much hydrogen.", "A label such as H1 counts that element's sites, in the structure's order.", "Our list of phases has no other structure of this formula, so none was compared.", "The gap in r²SCAN is typically 20 to 30% too narrow, by our tests."], "values": {"formation_energy_eV_per_atom": -0.476, "energy_above_hull_meV_per_atom": 0, "cohesive_energy_eV_per_atom": 3.02, "band_gap_eV": 2.17, "gap_is_direct": false, "least_direct_gap_eV": 2.25, "density_g_per_cm3": 2.81, "volume_Å3_per_atom": 10.73, "magnetic_order": "none", "dimensions_of_bonding": 3, "is_polar": false, "nearest_neighbours_Å": {"Ni–H": 1.56, "Mg–H": 2.1, "Ca–H": 2.45}, "neighbours": {"Ca": "6 H (3 at 2.45 and 3 at 2.49 Å)", "Mg": "6 H (3 at 2.10 and 3 at 2.14 Å)", "Ni": "4 H (3 at 1.56 and 1 at 1.58 Å) [NiH₄ tetrahedron]", "H1": "1 Ni at 1.58 Å and 3 Ca at 2.45 Å", "H2": "1 Ni at 1.56 Å, 2 Mg at 2.10 and 2.14 Å and 1 Ca at 2.49 Å"}, "shortest_distances_of_other_pairs_Å": {"Mg–Ni": 2.52, "Ca–Ni": 3.02, "Ca–Mg": 3.42}, "lowest_mixture_of_other_formulas": [{"formula": "Mg2NiH4", "space_group": "C2/c", "share_of_atoms": 0.429, "formation_energy_eV_per_atom": -0.297, "structure_is_from": "the Materials Project"}, {"formula": "CaH2", "space_group": "Pnma", "share_of_atoms": 0.306, "formation_energy_eV_per_atom": -0.673, "structure_is_from": "the Materials Project"}, {"formula": "CaNiH3", "space_group": "Pm-3m", "share_of_atoms": 0.204, "formation_energy_eV_per_atom": -0.518, "structure_is_from": "the Materials Project"}, {"formula": "MgNi2", "space_group": "P6_3/mmc", "share_of_atoms": 0.061, "formation_energy_eV_per_atom": -0.167, "structure_is_from": "the Materials Project"}], "energy_above_that_mixture_meV_per_atom": -26}, "structure": {"cell": {"a": 6.697}, "sites": [["Ca", "4a", 0.3212, 0.3212, 0.3212], ["Mg", "4a", 0.6643, 0.6643, 0.6643], ["Ni", "4a", 0.0461, 0.0461, 0.0461], ["H", "4a", 0.9103, 0.9103, 0.9103], ["H", "12b", 0.0483, 0.561, 0.2407]], "relaxed_in": "r²SCAN", "before_relaxation": {"source": "a calculated one from the Materials Project", "space_group": "P2_13", "cell": {"a": 6.721}, "sites": [["Ca", "4a", 0.3265, 0.3265, 0.3265], ["Mg", "4a", 0.662, 0.662, 0.662], ["Ni", "4a", 0.0472, 0.0472, 0.0472], ["H", "4a", 0.9103, 0.9103, 0.9103], ["H", "12b", 0.0501, 0.564, 0.2379]]}}, "notes_on_the_results": {"notes": ["Through its 6 H, Ca shares edges with 3 Ni, and corners with 6 Ca (Ca–H–Ca 119°) and 6 Mg. Through its 6 H, Mg shares edges with 3 Ni, and corners with 6 Ca and 6 Mg (Mg–H–Mg 160°). Through its 4 H, Ni shares edges with 3 Ca and 3 Mg.", "The formation energy is relative to fcc Ca, hcp Mg, ferromagnetic fcc Ni and H₂ molecules.", "The relaxed crystal is itself among the listed phases, one from the Materials Project, and the Materials Project or the COD lists a sample in its space group.", "No moments survive from a start with parallel spins.", "The band gap is indirect, from a point near k = (0.4, 0.4, 0) to a point near k = (0.27, 0, 0). The least direct gap lies at a point near k = (0.27, 0.2, 0). Here k is in the reciprocal axes of the conventional cell."]}, "run_times": {"relaxation_and_ground_state": ["The learned potential PET-OMat, first guess at the structure, which DFT may not use (28 atoms): 15 s on 4 vCPUs (AMD EPYC).", "r²SCAN single point, 2 runs (28 atoms): 17 s (32 k-points, spin-polarised) and 20 s (128 k-points) on 4 vCPUs (AMD EPYC).", "r²SCAN relaxation (28 atoms, 32 k-points, 6 steps): 19 s on 4 vCPUs (AMD EPYC).", "r²SCAN single point with band energies, 2 runs (28 atoms, 32 k-points): 10 s (bands at 31 k-points) and 11 s (bands at 33 k-points) on 16 vCPUs (AMD EPYC).", "r²SCAN single point with band energies (28 atoms, 32 k-points, bands at 20 k-points): 16 s on 4 vCPUs (AMD EPYC).", "Together these used 11 vCPU-minutes."]}}